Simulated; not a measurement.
{"title": "Infrared bands before and after a step. Inhibitor's displacement, on α-cristobalite SiO₂(101) with 4.9 single silanols per nm²: first SiMe₃(NMe₂) binds at O–H and loses NMe₂ as HNMe₂; and in this step Al₂Me₆ displaces the grafted silyl group, which leaves with Me", "sort": "inhibitor's displacement", "process": "Steps of this sort occur in area-selective deposition. These molecules and this surface are one of many combinations that were calculated for comparison, and need not be a working process.", "equation": "O–SiMe₃* + Al₂Me₆ → O–Al₂Me₅* + SiMe₄", "notation": "A star marks what is bound to the surface. The atoms before a grafted atom count the surface's hydrogens that its ligands have taken, and it may be bonded to more. Me is methyl and NMe₂ is dimethylamido.", "surface": "α-cristobalite SiO₂(101) with 4.9 single silanols per nm², carrying the product of O–H* + SiMe₃(NMe₂) → O–SiMe₃* + HNMe₂. Its Si atom is bonded to one O of the face's own", "molecules": ["SiMe₃(NMe₂), (dimethylamino)trimethylsilane (DMATMS)", "Al₂Me₆, trimethylaluminium dimer"], "series": [{"series": "on several surfaces: first SiMe₃(NMe₂) binds at X–H and loses NMe₂ as HNMe₂; and in this step Al₂Me₆ displaces the grafted silyl group, which leaves with Me", "what_changes": "the surface", "here": "α-cristobalite SiO₂(101) with 4.9 single silanols per nm²"}, {"series": "on α-cristobalite SiO₂(101) with 4.9 single silanols per nm²: first SiMe₃(NMe₂) binds at O–H and loses NMe₂ as HNMe₂; and in this step a precursor of Al displaces the grafted silyl group, which leaves with Me", "what_changes": "the rest of the precursor", "here": "Al₂Me₆"}], "method": {"structures": "The slab was cut from the bulk crystal, with two sheets of tetrahedra. Its lowest layers are held at the bulk's places, and their cut bonds are capped with H. Its top was annealed with the learned potential PET-MAD-S 1.6, and r²SCAN+rVV10 then chose among several forms. The cell has r²SCAN+rVV10's own lattice constants. A learned potential (or in a few steps a rule) proposed the step's product, and r²SCAN+rVV10 in our DFT code relaxed it and the surface before the step. Lower forms may exist. The periodic cell is 12.86 by 12.86 Å at 99°, with about 10 Å of vacuum along z. For this record each method relaxed all but the 40 held atoms again, in that same cell, by our quasi-Newton optimiser on VASP's forces, to 0.015 eV/Å unless a doubt says otherwise.", "dft": "Plane-wave PAW DFT in VASP 6.6.1, with a cutoff of 520 eV, the Γ point alone, Gaussian smearing of 0.01 eV, a dipole correction, and no spin unless a note says so. A value is r²SCAN+rVV10's unless it names another method.", "vibrations": "Each method's force constants are from central differences of its forces, at ±0.03 Å, or ±0.015 Å for an H on C, N, O, F or another H. Only the atoms whose positions are listed move: the added and the reacting groups, some other groups whose bond to H the step stretches, shortens or turns, and some of the atoms that hold them. The others are held in place, and atoms that a translation of the slab relates share their constants.", "bands": "A band gathers nearby modes with one assignment, and gives their summed intensity and their mean wavenumber, weighted by the intensities of r²SCAN+rVV10's modes. Another method's modes, and those with every moving H replaced by D, are matched by overlap, and left out where that is poor. Modes under 300 cm⁻¹ aren't given, nor the slab's own, nor most that are dark because like groups move out of phase. A band's coupling is the kinetic energy that the held neighbours would have as free masses, as a share of its own. It's stated from 4%, where the band is less sure, and the band is left out from 8%, or from 30% for a ligand's own motion. Some that are given still lie among the slab's own phonons, and would mix with them.", "assignments": "Our code makes the assignments, by each bond's share of the potential energy and the bends' kinetic energies. Shares are rough for bends, and for bonds in a ring or a bridge, so a name with a share under half is unsure too. “On” lists a group's bonded neighbours, and a dash says nothing of a bond's order. Symmetric and antisymmetric compare a bridge's bonds to like atoms, and otherwise the like bonds of the atom that is named first. A skeletal bend changes the directions of the named atom's bonds to heavy atoms. Its share is scaled down above 1100 cm⁻¹, where such motion is mostly recoil. A group is called hydrogen-bonded if its H points towards a C, N, O or F within 2.2 Å, and weakly so within 2.6 Å. Those limits are 2.3 and 2.9 Å for a heavier chalcogen or halogen, and 1.8 and 2.05 Å for a hydride. A force constant is the Cartesian one between the bond's two atoms, along the bond, and not a valence one.", "intensities": "An intensity is the usual double-harmonic one, per mole of cells, for only the named directions of the field. The normal one is from the slope of the whole cell's dipole, so it includes the slab's screening, and is that for a field in the vacuum. That slope is found from the forces in fields of ±0.1 V/Å in PBEsol, and otherwise from the displacements. The in-plane one sums both directions, from PBEsol's Born charges by perturbation theory, with no dipole correction. These are rough on so few k-points, and what their sum misses zero by is taken off the slab's own heavy atoms. ", "anharmonicity": "“With anharmonicity” is an estimate for stretches of H, which takes each bond as a Morse oscillator whose exponent is from DFT's forces at ±0.06 Å, with one exponent for all of a carbon's H. It's rough for hydrogen-bonded groups."}, "known_errors": ["Against 27 measured bands of groups on oxides and nitrides, mostly as powders or films, r²SCAN+rVV10's wavenumbers (with anharmonicity for stretches of H, and otherwise harmonic) are a median 1.5% off, or 27 cm⁻¹, with 11 too high. 25 are within 6%, and the worst is 9% off. Of 24 differences of 20 cm⁻¹ or more between like bands, 19 have the right sign, and their median error is 60%. 2 more measured bands couldn't be matched with a calculated one. 1 hadn't finished, and couldn't turn the verdict. That missed our marks, which were a median of 2.5%, nine in ten within 6%, four signs in five, and differences to 50%.", "Intensities weren't checked on surfaces. In 21 measured bands of 8 small gases, r²SCAN+rVV10's are a median 18% off, and lie between 0.7 and 1.6 times the measured ones, which are themselves unsure by 10 to 20%.", "The former's intensities of over 10 km/mol changed by a median of under 1% (at most 87%).", "The former's intensities of over 10 km/mol changed by a median 3% (at most 25%).", "Wavenumbers are unscaled, and are for this one structure at rest, with its periodic images moving in phase. Overtones, Fermi resonances, line widths, temperature, other conformers and sites, and coupling to groups that are held are all left out."], "before_the_step": {"moving_atoms": "Si₈C₃H₁₅O₇", "modes_given": "44 of 99", "bands": [{"assignment": "O–H stretch of OH on Si", "at": "O107", "modes": 1, "harmonic_per_cm": {"r²SCAN+rVV10": 3782, "rev-vdW-DF2": 3641, "PBEsol": 3608}, "with_anharmonicity_per_cm": 3592, "harmonic_with_D_per_cm": 2754, "bond_Å": {"r²SCAN+rVV10": 0.964, "rev-vdW-DF2": 0.975, "PBEsol": 0.978}, "force_constant_eV_per_Å2": 49.1}, {"assignment": "O–H stretch of weakly hydrogen-bonded OH on Si", "at": "O104 O106", "modes": 2, "harmonic_per_cm": {"r²SCAN+rVV10": 3751, "rev-vdW-DF2": 3608, "PBEsol": 3575}, "range_per_cm": [3743, 3760], "with_anharmonicity_per_cm": 3557, "harmonic_with_D_per_cm": 2732, "normal_intensity_km_per_mol": {"r²SCAN+rVV10": 1.4, "rev-vdW-DF2": 0.9, "PBEsol": 0.4}, "bond_Å": {"r²SCAN+rVV10": 0.965, "rev-vdW-DF2": 0.977, "PBEsol": 0.98}, "force_constant_eV_per_Å2": 48.6, "hydrogen_bond": "2.42 Å from H to O"}, {"assignment": "O–H stretch of weakly hydrogen-bonded OH on Si", "at": "O97 O99 O100", "modes": 3, "harmonic_per_cm": {"r²SCAN+rVV10": 3692, "rev-vdW-DF2": 3535, "PBEsol": 3489}, "range_per_cm": [3689, 3697], "with_anharmonicity_per_cm": 3494, "harmonic_with_D_per_cm": 2689, "bond_Å": {"r²SCAN+rVV10": 0.968, "rev-vdW-DF2": 0.981, "PBEsol": 0.984}, "force_constant_eV_per_Å2": 47.0, "hydrogen_bond": "2.31 Å from H to O"}, {"assignment": "antisymmetric C–H stretch of CH₃ on Si", "at": "C113 C117 C121", "modes": 6, "harmonic_per_cm": {"r²SCAN+rVV10": 3094, "rev-vdW-DF2": 3010, "PBEsol": 3036}, "range_per_cm": [3089, 3098], "by_field_per_cm": {"normal": 3097, "in_plane": 3091}, "with_anharmonicity_per_cm": 2968, "harmonic_with_D_per_cm": 2288, "normal_intensity_km_per_mol": {"r²SCAN+rVV10": 17, "rev-vdW-DF2": 14, "PBEsol": 7.7}, "in_plane_intensity_km_per_mol": {"PBEsol": 15}, "bond_Å": {"r²SCAN+rVV10": 1.095, "rev-vdW-DF2": 1.103, "PBEsol": 1.104}, "force_constant_eV_per_Å2": 30.0}, {"assignment": "symmetric C–H stretch of CH₃ on Si", "at": "C113 C117 C121", "modes": 3, "harmonic_per_cm": {"r²SCAN+rVV10": 3008, "rev-vdW-DF2": 2931, "PBEsol": 2945}, "with_anharmonicity_per_cm": 2882, "harmonic_with_D_per_cm": 2162, "normal_intensity_km_per_mol": {"r²SCAN+rVV10": 2.2, "rev-vdW-DF2": 2.5, "PBEsol": 1.7}, "in_plane_intensity_km_per_mol": {"PBEsol": 6.3}, "bond_Å": {"r²SCAN+rVV10": 1.095, "rev-vdW-DF2": 1.103, "PBEsol": 1.104}, "force_constant_eV_per_Å2": 30.0}, {"assignment": "antisymmetric deformation of CH₃ on Si", "at": "C113 C117 C121", "modes": 6, "harmonic_per_cm": {"r²SCAN+rVV10": 1457, "rev-vdW-DF2": 1415, "PBEsol": 1390}, "range_per_cm": [1434, 1465], "by_field_per_cm": {"normal": 1461, "in_plane": 1449}, "harmonic_with_D_per_cm": 1050, "in_plane_intensity_km_per_mol": {"PBEsol": 6.3}}, {"assignment": "umbrella of CH₃ on Si", "at": "C113 C117 C121", "modes": 3, "harmonic_per_cm": {"r²SCAN+rVV10": 1272, "rev-vdW-DF2": 1243, "PBEsol": 1216}, "range_per_cm": [1268, 1279], "harmonic_with_D_per_cm": 1013, "normal_intensity_km_per_mol": {"r²SCAN+rVV10": 21, "rev-vdW-DF2": 19, "PBEsol": 24}, "in_plane_intensity_km_per_mol": {"PBEsol": 99}}, {"assignment": "antisymmetric Si–O stretch of O on two Si", "at": "O98", "modes": 1, "harmonic_per_cm": {"r²SCAN+rVV10": 1084, "rev-vdW-DF2": 1041, "PBEsol": 1055}, "harmonic_with_D_per_cm": 1085, "bond_Å": {"r²SCAN+rVV10": 1.626, "rev-vdW-DF2": 1.64, "PBEsol": 1.637}, "force_constant_eV_per_Å2": 25.6}, {"assignment": "bend of OH on Si", "at": "O97 O99 O100 O106", "share_percent": 55, "mixed_with": "Si–O stretch of OH on Si (26%); motion of the slab's own bonds (18%)", "modes": 4, "harmonic_per_cm": {"r²SCAN+rVV10": 983, "rev-vdW-DF2": 976, "PBEsol": 992}, "range_per_cm": [964, 985]}, {"assignment": "Si–O stretch of OH on Si", "at": "O97 O99 O100 O104 O106 O107", "share_percent": 58, "mixed_with": "bend of OH on Si (22%); motion of the slab's own bonds (19%)", "modes": 7, "harmonic_per_cm": {"r²SCAN+rVV10": 920, "rev-vdW-DF2": 896, "PBEsol": 907}, "range_per_cm": [889, 975], "by_field_per_cm": {"normal": 931, "in_plane": 912}, "harmonic_with_D_per_cm": 900, "bond_Å": {"r²SCAN+rVV10": 1.631, "rev-vdW-DF2": 1.645, "PBEsol": 1.641}, "force_constant_eV_per_Å2": 26.2}, {"assignment": "bend of OH on Si", "at": "O104", "share_percent": 38, "mixed_with": "Si–O stretch of OH on Si (37%); motion of the slab's own bonds (16%)", "modes": 1, "harmonic_per_cm": {"r²SCAN+rVV10": 886, "rev-vdW-DF2": 866, "PBEsol": 875}}, {"assignment": "rock of CH₃ on Si", "at": "C113 C117 C121", "share_percent": 70, "modes": 3, "harmonic_per_cm": {"r²SCAN+rVV10": 859, "rev-vdW-DF2": 841, "PBEsol": 832}, "range_per_cm": [855, 874], "by_field_per_cm": {"normal": 872, "in_plane": 858}, "harmonic_with_D_per_cm": 752}, {"assignment": "rock of CH₃ on Si", "at": "C113 C117 C121", "share_percent": 59, "mixed_with": "antisymmetric Si–C stretch of CH₃ on Si (27%)", "modes": 2, "harmonic_per_cm": {"r²SCAN+rVV10": 764, "rev-vdW-DF2": 749, "PBEsol": 741}, "range_per_cm": [758, 768], "harmonic_with_D_per_cm": 621, "normal_intensity_km_per_mol": {"r²SCAN+rVV10": 0.1, "rev-vdW-DF2": 0.2, "PBEsol": 0.2}}, {"assignment": "rock of CH₃ on Si", "at": "C113 C117 C121", "modes": 1, "harmonic_per_cm": {"r²SCAN+rVV10": 665, "rev-vdW-DF2": 658, "PBEsol": 641}, "harmonic_with_D_per_cm": 501, "normal_intensity_km_per_mol": {"r²SCAN+rVV10": 0.0, "rev-vdW-DF2": 0.0, "PBEsol": 1.6}}, {"assignment": "symmetric Si–C stretch of CH₃ on Si", "at": "C113 C117 C121", "share_percent": 71, "mixed_with": "symmetric Si–O stretch of O on two Si (16%)", "coupling_percent": 10, "modes": 1, "harmonic_per_cm": {"r²SCAN+rVV10": 600, "rev-vdW-DF2": 579, "PBEsol": 585}, "harmonic_with_D_per_cm": 545, "bond_Å": {"r²SCAN+rVV10": 1.86, "rev-vdW-DF2": 1.871, "PBEsol": 1.864}, "force_constant_eV_per_Å2": 15.3}], "strongest_left_out_for_their_coupling": ["torsion of OH on Si", "antisymmetric Si–C stretch of CH₃ on Si", "skeletal bend at Si on three C and O"]}, "after_the_step": {"moving_atoms": "Al₂Si₇C₅H₂₁O₇", "modes_given": "59 of 126", "bands": [{"assignment": "O–H stretch of OH on Si", "at": "O99", "modes": 1, "harmonic_per_cm": {"r²SCAN+rVV10": 3844, "rev-vdW-DF2": 3713, "PBEsol": 3743}, "with_anharmonicity_per_cm": 3658, "harmonic_with_D_per_cm": 2799, "bond_Å": {"r²SCAN+rVV10": 0.96, "rev-vdW-DF2": 0.97, "PBEsol": 0.97}, "force_constant_eV_per_Å2": 50.6}, {"assignment": "O–H stretch of OH on Si", "at": "O104", "modes": 1, "harmonic_per_cm": {"r²SCAN+rVV10": 3794, "rev-vdW-DF2": 3662, "PBEsol": 3676}, "with_anharmonicity_per_cm": 3605, "harmonic_with_D_per_cm": 2763, "bond_Å": {"r²SCAN+rVV10": 0.963, "rev-vdW-DF2": 0.974, "PBEsol": 0.974}, "force_constant_eV_per_Å2": 49.3}, {"assignment": "O–H stretch of OH on Al and Si", "at": "O107", "mixed_with": "O–H stretch of weakly hydrogen-bonded OH on Si (18%)", "modes": 1, "harmonic_per_cm": {"r²SCAN+rVV10": 3725, "rev-vdW-DF2": 3593, "PBEsol": 3630}, "with_anharmonicity_per_cm": 3534, "harmonic_with_D_per_cm": 2712, "bond_Å": {"r²SCAN+rVV10": 0.968, "rev-vdW-DF2": 0.979, "PBEsol": 0.978}, "force_constant_eV_per_Å2": 47.4}, {"assignment": "O–H stretch of weakly hydrogen-bonded OH on Si", "at": "O97 O100 O106", "modes": 3, "harmonic_per_cm": {"r²SCAN+rVV10": 3723, "rev-vdW-DF2": 3589, "PBEsol": 3525}, "range_per_cm": [3711, 3741], "by_field_per_cm": {"normal": 3718, "in_plane": 3723}, "with_anharmonicity_per_cm": 3522, "harmonic_with_D_per_cm": 2712, "bond_Å": {"r²SCAN+rVV10": 0.966, "rev-vdW-DF2": 0.977, "PBEsol": 0.981}, "force_constant_eV_per_Å2": 47.7, "hydrogen_bond": "2.44 Å from H to C or O"}, {"assignment": "antisymmetric C–H stretch of CH₃ on two Al", "at": "C147", "modes": 1, "harmonic_per_cm": {"r²SCAN+rVV10": 3136, "rev-vdW-DF2": 3052, "PBEsol": 3076}, "with_anharmonicity_per_cm": 3010, "harmonic_with_D_per_cm": 2327, "normal_intensity_km_per_mol": {"r²SCAN+rVV10": 0.0, "rev-vdW-DF2": 0.0, "PBEsol": 0.0}, "in_plane_intensity_km_per_mol": {"PBEsol": 0.3}, "bond_Å": {"r²SCAN+rVV10": 1.093, "rev-vdW-DF2": 1.102, "PBEsol": 1.103}, "force_constant_eV_per_Å2": 30.7}, {"assignment": "antisymmetric C–H stretch of CH₃ on two Al", "at": "C147", "modes": 1, "harmonic_per_cm": {"r²SCAN+rVV10": 3096, "rev-vdW-DF2": 3013, "PBEsol": 3037}, "with_anharmonicity_per_cm": 2970, "harmonic_with_D_per_cm": 2293, "normal_intensity_km_per_mol": {"r²SCAN+rVV10": 0.7, "rev-vdW-DF2": 0.8, "PBEsol": 0.0}, "in_plane_intensity_km_per_mol": {"PBEsol": 0.7}, "bond_Å": {"r²SCAN+rVV10": 1.096, "rev-vdW-DF2": 1.104, "PBEsol": 1.106}, "force_constant_eV_per_Å2": 29.9}, {"assignment": "antisymmetric C–H stretch of CH₃ on Al", "at": "C126 C130 C139 C143", "modes": 8, "harmonic_per_cm": {"r²SCAN+rVV10": 3073, "rev-vdW-DF2": 2988, "PBEsol": 3015}, "range_per_cm": [3063, 3090], "by_field_per_cm": {"normal": 3080, "in_plane": 3070}, "with_anharmonicity_per_cm": 2944, "harmonic_with_D_per_cm": 2270, "normal_intensity_km_per_mol": {"r²SCAN+rVV10": 38, "rev-vdW-DF2": 34, "PBEsol": 19}, "in_plane_intensity_km_per_mol": {"PBEsol": 78}, "bond_Å": {"r²SCAN+rVV10": 1.096, "rev-vdW-DF2": 1.105, "PBEsol": 1.106}, "force_constant_eV_per_Å2": 29.6}, {"assignment": "symmetric C–H stretch of CH₃ on Al", "at": "C126 C130 C139 C143", "modes": 4, "harmonic_per_cm": {"r²SCAN+rVV10": 2985, "rev-vdW-DF2": 2906, "PBEsol": 2916}, "range_per_cm": [2979, 2995], "with_anharmonicity_per_cm": 2856, "harmonic_with_D_per_cm": 2145, "normal_intensity_km_per_mol": {"r²SCAN+rVV10": 3.6, "rev-vdW-DF2": 3.9, "PBEsol": 3.9}, "in_plane_intensity_km_per_mol": {"PBEsol": 61}, "bond_Å": {"r²SCAN+rVV10": 1.097, "rev-vdW-DF2": 1.105, "PBEsol": 1.107}, "force_constant_eV_per_Å2": 29.5}, {"assignment": "symmetric C–H stretch of CH₃ on two Al", "at": "C147", "modes": 1, "harmonic_per_cm": {"r²SCAN+rVV10": 2970, "rev-vdW-DF2": 2896, "PBEsol": 2908}, "with_anharmonicity_per_cm": 2844, "harmonic_with_D_per_cm": 2115, "normal_intensity_km_per_mol": {"r²SCAN+rVV10": 1.7, "rev-vdW-DF2": 1.6, "PBEsol": 0.8}, "in_plane_intensity_km_per_mol": {"PBEsol": 14}, "bond_Å": {"r²SCAN+rVV10": 1.097, "rev-vdW-DF2": 1.105, "PBEsol": 1.106}, "force_constant_eV_per_Å2": 29.8}, {"assignment": "antisymmetric deformation of CH₃ on Al", "at": "C126 C130 C139 C143", "modes": 8, "harmonic_per_cm": {"r²SCAN+rVV10": 1455, "rev-vdW-DF2": 1416, "PBEsol": 1393}, "range_per_cm": [1437, 1477], "by_field_per_cm": {"normal": 1449, "in_plane": 1459}, "harmonic_with_D_per_cm": 1052, "normal_intensity_km_per_mol": {"r²SCAN+rVV10": 7.0, "rev-vdW-DF2": 6.8, "PBEsol": 7.8}, "in_plane_intensity_km_per_mol": {"PBEsol": 10}}, {"assignment": "antisymmetric deformation of CH₃ on two Al", "at": "C147", "modes": 2, "harmonic_per_cm": {"r²SCAN+rVV10": 1418, "rev-vdW-DF2": 1381, "PBEsol": 1348}, "range_per_cm": [1408, 1428], "harmonic_with_D_per_cm": 1031, "normal_intensity_km_per_mol": {"r²SCAN+rVV10": 0.3, "rev-vdW-DF2": 0.3, "PBEsol": 0.9}, "in_plane_intensity_km_per_mol": {"PBEsol": 1.8}}, {"assignment": "umbrella of CH₃ on Al", "at": "C126 C130 C139 C143", "modes": 4, "harmonic_per_cm": {"r²SCAN+rVV10": 1199, "rev-vdW-DF2": 1173, "PBEsol": 1143}, "range_per_cm": [1187, 1221], "by_field_per_cm": {"normal": 1217, "in_plane": 1195}, "harmonic_with_D_per_cm": 946}, {"assignment": "Si–O stretch of O on Al and Si", "at": "O98", "share_percent": 73, "mixed_with": "Al–O stretch of O on Al and Si (22%)", "modes": 1, "harmonic_per_cm": {"r²SCAN+rVV10": 1101, "rev-vdW-DF2": 1064, "PBEsol": 1071}, "harmonic_with_D_per_cm": 1100, "bond_Å": {"r²SCAN+rVV10": 1.588, "rev-vdW-DF2": 1.6, "PBEsol": 1.597}, "force_constant_eV_per_Å2": 32.2}, {"assignment": "bend of OH on Al and Si", "at": "O107", "modes": 1, "harmonic_per_cm": {"r²SCAN+rVV10": 1074, "rev-vdW-DF2": 1056, "PBEsol": 1032}}, {"assignment": "Si–O stretch of OH on Si", "at": "O97 O99 O100 O104 O106", "share_percent": 71, "mixed_with": "motion of the slab's own bonds (19%)", "modes": 5, "harmonic_per_cm": {"r²SCAN+rVV10": 968, "rev-vdW-DF2": 941, "PBEsol": 954}, "range_per_cm": [945, 983], "harmonic_with_D_per_cm": 945, "bond_Å": {"r²SCAN+rVV10": 1.621, "rev-vdW-DF2": 1.635, "PBEsol": 1.629}, "force_constant_eV_per_Å2": 28.0}, {"assignment": "umbrella of CH₃ on two Al", "at": "C147", "modes": 1, "harmonic_per_cm": {"r²SCAN+rVV10": 933, "rev-vdW-DF2": 928, "PBEsol": 876}, "harmonic_with_D_per_cm": 733}, {"assignment": "bend of OH on Si", "at": "O97 O99 O100 O104 O106", "share_percent": 57, "mixed_with": "Si–O stretch of OH on Si (20%); motion of the slab's own bonds (17%)", "modes": 5, "harmonic_per_cm": {"r²SCAN+rVV10": 879, "rev-vdW-DF2": 864, "PBEsol": 872}, "range_per_cm": [844, 906], "by_field_per_cm": {"normal": 893, "in_plane": 872}}, {"assignment": "rock of CH₃ on two Al", "at": "C147", "share_percent": 42, "mixed_with": "Si–O stretch of OH on Al and Si (15%)", "modes": 1, "harmonic_per_cm": {"r²SCAN+rVV10": 848, "rev-vdW-DF2": 824, "PBEsol": 825}}, {"assignment": "Si–O stretch of OH on Al and Si", "at": "O107", "share_percent": 67, "modes": 1, "harmonic_per_cm": {"r²SCAN+rVV10": 827, "rev-vdW-DF2": 801, "PBEsol": 801}, "bond_Å": {"r²SCAN+rVV10": 1.68, "rev-vdW-DF2": 1.692, "PBEsol": 1.69}, "force_constant_eV_per_Å2": 18.8}, {"assignment": "rock of CH₃ on two Al", "at": "C147", "share_percent": 73, "modes": 1, "harmonic_per_cm": {"r²SCAN+rVV10": 813, "rev-vdW-DF2": 795, "PBEsol": 805}}, {"assignment": "rock of CH₃ on Al", "at": "C126 C130 C139 C143", "share_percent": 71, "coupling_percent": 11, "modes": 5, "harmonic_per_cm": {"r²SCAN+rVV10": 619, "rev-vdW-DF2": 607, "PBEsol": 606}, "range_per_cm": [570, 633], "by_field_per_cm": {"normal": 614, "in_plane": 619}, "harmonic_with_D_per_cm": 491}, {"assignment": "symmetric Al–C stretch of CH₃ on Al", "at": "C139", "share_percent": 44, "mixed_with": "rock of CH₃ on Al (30%)", "modes": 1, "harmonic_per_cm": {"r²SCAN+rVV10": 592, "rev-vdW-DF2": 578, "PBEsol": 577}, "bond_Å": {"r²SCAN+rVV10": 1.964, "rev-vdW-DF2": 1.976, "PBEsol": 1.971}, "force_constant_eV_per_Å2": 11.8}, {"assignment": "symmetric Al–C stretch of CH₃ on Al", "at": "C126 C130", "share_percent": 77, "coupling_percent": 9, "modes": 1, "harmonic_per_cm": {"r²SCAN+rVV10": 548, "rev-vdW-DF2": 529, "PBEsol": 534}, "harmonic_with_D_per_cm": 494, "normal_intensity_km_per_mol": {"r²SCAN+rVV10": 1.6, "rev-vdW-DF2": 1.6, "PBEsol": 1.3}, "bond_Å": {"r²SCAN+rVV10": 1.959, "rev-vdW-DF2": 1.97, "PBEsol": 1.967}, "force_constant_eV_per_Å2": 12.0}, {"assignment": "antisymmetric Al–C stretch of CH₃ on two Al", "at": "C147", "share_percent": 41, "mixed_with": "symmetric Al–C stretch of CH₃ on Al (40%)", "modes": 1, "harmonic_per_cm": {"r²SCAN+rVV10": 526, "rev-vdW-DF2": 506, "PBEsol": 518}, "harmonic_with_D_per_cm": 478, "bond_Å": {"r²SCAN+rVV10": 2.032, "rev-vdW-DF2": 2.041, "PBEsol": 2.039}, "force_constant_eV_per_Å2": 7.2}], "strongest_left_out_for_their_coupling": ["rock of CH₃ on Al", "antisymmetric Al–C stretch of CH₃ on Al", "torsion of OH on Si", "Al–O stretch of OH on Al and Si"]}, "difference_spectrum": {"about": "r²SCAN+rVV10's harmonic spectrum of the moving groups alone, after the step less before, for a field along the normal, with Gaussian lines 20 cm⁻¹ wide at half height. These are its largest peaks above 1030 cm⁻¹ that come from the bands given, each as the km/mol of one line of the same height. A band that only shifts makes a loss beside a gain, though one of the two can be too low or too weak to be listed. Gases aren't included. Nor are any groups that were held, whose intensities can change by as much or more, as an adsorbate screens or turns them.", "peaks": [{"per_cm": 3844, "mostly": "O–H stretch of OH on Si"}, {"per_cm": 3794, "mostly": "O–H stretch of OH on Si"}, {"per_cm": 3713, "mostly": "O–H stretch of weakly hydrogen-bonded OH on Si"}, {"per_cm": 3689, "mostly": "O–H stretch of weakly hydrogen-bonded OH on Si"}, {"per_cm": 3102, "loss": 8.2, "mostly": "antisymmetric C–H stretch of CH₃ on Si"}, {"per_cm": 3076, "gain": 27, "mostly": "antisymmetric C–H stretch of CH₃ on Al"}, {"per_cm": 1466, "mostly": "antisymmetric deformation of CH₃ on Si"}, {"per_cm": 1274, "loss": 17, "mostly": "umbrella of CH₃ on Si"}, {"per_cm": 1219, "mostly": "umbrella of CH₃ on Al"}, {"per_cm": 1103, "mostly": "Si–O stretch of O on Al and Si"}, {"per_cm": 1084, "mostly": "antisymmetric Si–O stretch of O on two Si"}, {"per_cm": 1065, "mostly": "bend of OH on Al and Si"}], "held_groups": "By PBEsol's forces in fields of ±0.1 V/Å, and with each bond as a local mode, the held bonds' stretches' summed normal intensity goes from 29 to 11 km/mol for 1 O–H."}, "run_times": ["r²SCAN+rVV10 relaxation in VASP, after a rough warm-up in PBEsol, 2 runs (124 to 133 atoms): 685 to 1,143 s each on 32 vCPUs (AMD EPYC).", "r²SCAN+rVV10 force constants and dipole derivatives by finite differences in VASP, after a rough warm-up in PBEsol, 35 runs (124 to 133 atoms): 990 to 7,017 s each on 32 vCPUs (AMD EPYC, Intel Xeon).", "rev-vdW-DF2 relaxation in VASP, after a rough warm-up in PBEsol, 2 runs (124 to 133 atoms): 1,594 to 1,620 s each on 16 vCPUs (AMD EPYC).", "rev-vdW-DF2 force constants and dipole derivatives by finite differences in VASP, after a rough warm-up in PBEsol, 29 runs (124 to 133 atoms): 882 to 14,857 s each on 16 vCPUs (AMD EPYC, Intel Xeon).", "PBEsol relaxation in VASP, after a rough warm-up in PBEsol, 2 runs (124 to 133 atoms): 1,145 to 1,532 s each on 16 vCPUs (AMD EPYC).", "PBEsol force constants and dipole derivatives by finite differences in VASP, after a rough warm-up in PBEsol, 29 runs (124 to 133 atoms): 527 to 3,405 s each on 16 vCPUs (AMD EPYC, Intel Xeon).", "PBEsol Born charges by perturbation theory in VASP, after a rough warm-up in PBEsol, 2 runs (124 to 133 atoms): 3,126 to 4,496 s each on 16 vCPUs (Intel Xeon).", "PBEsol forces in two fields along the normal in VASP, after a rough warm-up in PBEsol, 2 runs (124 to 133 atoms): 406 to 654 s each on 16 vCPUs (AMD EPYC)."]}